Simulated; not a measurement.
{"formula": "AgCuGa2Te2Se2", "space_group": "C2", "property": "point defect", "of": {"defect": "Mg on Cu's site"}, "method": {"name": "HSE06 supercell at one k-point, with the atoms held where r²SCAN+rVV10 left them after a search in PBEsol, and corrected for its size", "program": "VASP 6.6.1, with our DFT code for the band gap and the permittivities, and pydefect 0.10.1 for the correction", "known_error": "Twenty donors' levels were 0.13 eV from measured ones on average, but the eight deeper than 0.1 eV were 0.3 off and the worst 1.2."}, "notes": ["Charges from +1 to −1 were calculated, in a supercell of 48 atoms whose images lie 11.1 Å apart. There, at one mean-value k-point, away from Γ, VASP relaxed twelve defect structures with PBEsol, and then, with r²SCAN+rVV10, the best at each charge that the defect held. A relaxation stops, often at its first step in the second functional, once it is predicted to gain under 4 meV more in the first or 8 meV in the second, and that gain is counted. One that runs out of steps may have up to 50 meV left. The size correction (after Kumagai and Oba) uses a static permittivity of 12.0 to 12.6 by axis.", "Only the nearest neighbours are listed, so longer bonds may be left out.", "A shallow level's depth isn't the hybrid's own, since the model takes its mass and permittivity from the study in r²SCAN.", "The remaining notes are on the crystal's structure and ground state.", "r²SCAN+rVV10 puts Cu's and Ag's filled d levels too high, so such a compound's gap is typically 0.6 to 1.1 eV too narrow, and can close.", "With spin–orbit coupling a gap in r²SCAN+rVV10 is usually too narrow, so it needn't be nearer the real one than the gap without."], "caution": "Some of these results are doubtful; see the notes after them.", "structure": {"cell": {"a": 8.38, "b": 11.56, "c": 5.911, "beta": 134.21}, "sites": [["Ag", "2a", 0, 0, 0], ["Cu", "2b", 0, 0.7792, 0.5], ["Ga", "2a", 0, 0.5096, 0], ["Ga", "2b", 0, 0.2717, 0.5], ["Te", "4c", 0.2378, 0.6477, 0.9853], ["Se", "4c", 0.2315, 0.3855, 0.466]], "relaxed_in": "r²SCAN+rVV10", "starting_structure": "a calculated one from the Materials Project"}, "values": {"host_band_gap_eV": 1.19, "stable_charges": [1, 0], "transition_levels": [{"charges": "+1/0", "above_valence_band_eV": 1.19, "below_conduction_band_eV": 0.0, "kind": "shallow donor"}]}, "ground_state": {"method": "r²SCAN+rVV10", "program": "our DFT code", "energy_above_hull_meV_per_atom": 34, "magnetic_order": "none"}, "notes_on_the_results": {"notes": ["VASP then ran HSE06 on two of the defect's structures and on the perfect cell, with the atoms held. Those are the states that were stable in r²SCAN or might become so, and the hybrid hasn't tested any other charge. The valence-band top is the perfect cell's highest level, moved by r²SCAN's step from its k-point to the true top, and the gap of 1.2 eV is HSE06's by our DFT code. These values leave out spin–orbit coupling, which narrows the ground state's gap by 0.12 eV.", "As the Fermi level rises through the gap, the defect's charge goes from +1 to 0. (+1/0) is shallow: no deeper state of its electron was found, and a hydrogen-like model with a calculated band mass of 0.11 free-electron masses binds it by under 0.01 eV. No negative state was found to be stable in the gap.", "Counting from the valence-band top, the study from r²SCAN+rVV10's energies, in the same gap, has (+1/0) shallow, under 0.01 eV from the conduction-band bottom by a hydrogen-like model.", "At a charge of +1, it has 2 Se at 2.57 Å and 2 Te at 2.74 Å, where Cu had 2 Se at 2.45 Å and 2 Te at 2.56 Å.", "In HSE06 some of the charge is in a band at a charge of 0, so that state is left out.", "These further numbers aren't settled. A state at a charge of 0 isn't counted, since some of the charge is in a band. If it is counted, then by HSE06's own states, at +1 and 0, (+1/0) lies 0.67 eV inside the conduction band. The energy of so spread an electron depends on the cell. At its one k-point, the perfect crystal's lowest empty level lies 0.95 eV above the conduction-band bottom, and the electron gains up to 0.11 eV by exchange with itself."]}, "run_times": {"this_property": ["Our DFT code, r²SCAN single point, 2 runs (8 atoms): 11 s (48 k-points) and 45 s (200 k-points) on 4 vCPUs (Intel Xeon).", "Our DFT code, r²SCAN single point with band energies, 3 runs (8 atoms): from 13 s (112 k-points, bands at 4 k-points) to 39 s (120 k-points, bands at 180 k-points) on 4 vCPUs, summing to 75 s.", "Our DFT code, HSE06 single point with band energies (8 atoms, 75 k-points, bands at 2 k-points): 1.9 min on 16 vCPUs (Intel Xeon 6975P-C).", "Our DFT code, r²SCAN DFPT Γ-point phonons, permittivity and Born charges with their ground state (8 atoms, 200 k-points, further k-points of its own for the field's response): 2.9 min on 16 vCPUs (AMD EPYC).", "pydefect, finite-size charge corrections, 12 runs: 1 to 2 s each on 4 vCPUs (AMD EPYC), summing to 22 s.", "Its runs, timed or not, include those on the perfect crystal, and the semilocal search for the defect's structures."]}}